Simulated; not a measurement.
{"material": "amorphous SiO₂/largely crystalline HfO₂ with an oxide layer of 50% Ag and 50% Sr, at 10.9×10¹⁴ cations/cm²", "family": "thinner and thicker dipole layers between amorphous silica and largely crystalline hafnia", "design": {"dopant": "Ag", "codopant": "Sr", "share": 50, "cations": 12}, "added_cations_1e14_per_cm2": {"Ag": 5.44, "Sr": 5.44}, "method": "Learned potentials made this structure. NEP89 quenched the two films, and PET-MAD relaxed them, and then, with every mass set to 25 u, melted the middle of the stack at 5000 K, held it at 3200 K for 4.5 ps, cooled it to 1400 K in 9 ps and then to 100 K, and relaxed it. r²SCAN at 500 eV (PAW, Γ point, dipole correction) then relaxed it for up to 12 steps, towards 0.12 eV/Å. Atoms tagged 0 stayed where the potentials put them, and those tagged 2 moved as one body. The undoped stacks' and crystalline oxides' values were calculated beforehand in the DFT code, with the same PAW files. A threshold shift is the vacuum step of a blank, which is the same stack with a layer of HfO₂, less this stack's. The blank's layer has as many cations as this one. What HSE06 adds to the blank is taken from a blank with eight. No cell was tested for whether bonds still join the silica to the hafnia.", "check_against_measurements": "At this dose the method failed its check. With La, Al and Y, mean shifts from the blank were 0.37 V off, where predicting no shift gives 0.29, though the three came out in the measured order. From the stack with no layer, which wasn't the check's zero, they were 0.20 V off. The measured values were interpolated or scaled from other doses, and the other elements and quantities are unchecked at this one. No measured shift was compared for Ag. Measured with Sr alone, in other stacks: the most negative of five caps of unknown dose (Kirsch et al., Applied Physics Letters, 2008), whose shifts were 0.25 to 0.6 V in size (Sivasubramani et al., VLSI Symposium 2007).", "limits": "There is no silicon channel, gate metal or fixed charge, and the layer was put at the interface by hand. The potentials have no explicit long-range electrostatics. PET-MAD's energies favour large dipoles more than r²SCAN's do, so it probably exaggerates differences between layers. The slab's free faces can set its gap. The melt's height is fixed by an assumed volume for each oxide, which the added thickness mostly repeats.", "note": "This is one small glass. Its step scatters from glass to glass by 0.6 to 1.2 V, depending on the layer, so only the mean of many is a prediction. A state's shares are as the DFT code divides it among the atoms, and another division would give other shares.", "zero_of_the_shifts": "The blank only adds HfO₂ to HfO₂, which should shift nothing, yet its vacuum step lies 0.41 ± 0.05 V from that of the stack with no layer, for an unknown cause. So the zero of these shifts is unsure by about that much, and those from the blank were mostly more negative than the measured ones.", "threshold_shift_of_all_cells_V": {"mean": -1.502, "standard_error": 0.084, "cells": 121, "mean_from_the_stack_with_no_layer": -1.075}, "r2SCAN": {"vacuum_step_hafnia_less_silica_eV": -0.865, "slab_gap_eV": 2.271, "highest_filled_state_shares": {"Si": 0.0, "O": 0.5, "Hf": 0.02, "Sr": 0.01, "Ag": 0.46}, "lowest_empty_state_shares": {"Si": 0.02, "O": 0.44, "Hf": 0.04, "Sr": 0.05, "Ag": 0.46}, "threshold_shift_V": -0.658, "largest_force_left_eV_per_angstrom": 0.084, "dopants": {"Ag": {"effective_coordination_number": 2.56, "oxygen_bond_angstrom": 2.202, "share_of_its_oxygens_on_Si": 0.47, "share_of_its_oxygens_on_Hf": 0.6}, "Sr": {"effective_coordination_number": 4.73, "oxygen_bond_angstrom": 2.507, "share_of_its_oxygens_on_Si": 0.28, "share_of_its_oxygens_on_Hf": 0.72}}, "Si_O_Si_bridges": 47, "oxygens_on_one_Si": 4, "O_O_bonds": 0}, "structure_from_the_learned_potentials": {"cell_angstrom": [10.5, 10.5, 30.0], "elements": "Si O O O O O O O O O Si Si O Si O O O O O Si O O Si Si Si O O Si O O O O O Si Si Si Si O O O Si O Si O O Si O Si O O O O O O O Si Si O O Si O Si Si O O Si O O O O O Si Hf Hf O Hf Hf O O O Hf O Hf O O O O O O O O O O O Hf Hf O O O O O O O O O O O Hf O O O Hf O Hf Hf O Hf O O Hf O Hf Hf O O Hf O O Hf O O Hf Hf O Hf O O O Hf O Hf O O Hf Sr O Sr O Ag Sr O O Ag Ag O Sr O Ag Ag O O Sr Ag O Sr", "tags": "010010000000111110100001100110100011110101010110101010110010011000011110111212122212222222211122112221121221121212111212122211122111212111121221111111111111111111111", "positions_angstrom": [[1.001, 0.464, 6.247], [0.787, 8.983, 9.807], [0.733, 9.462, 5.62], [10.414, 1.648, 5.905], [2.31, 6.676, 10.396], [9.079, 9.995, 8.584], [3.467, 5.588, 7.459], [7.79, 6.24, 5.259], [2.524, 7.428, 5.634], [0.857, 7.606, 7.572], [3.625, 1.691, 6.71], [9.263, 5.832, 5.841], [6.96, 4.256, 11.975], [4.076, 9.511, 11.572], [5.834, 1.956, 12.318], [3.727, 3.27, 12.305], [7.318, 6.776, 11.601], [1.061, 4.887, 7.808], [2.615, 8.879, 11.719], [0.24, 6.236, 8.201], [2.949, 3.075, 7.197], [9.174, 3.035, 7.938], [0.988, 7.881, 5.969], [7.95, 5.322, 11.26], [1.395, 5.015, 10.486], [4.939, 6.402, 5.31], [7.831, 2.153, 5.881], [1.077, 2.007, 11.098], [0.124, 5.949, 9.795], [4.55, 7.909, 7.391], [4.912, 1.884, 10.09], [6.599, 3.22, 7.938], [0.977, 0.293, 7.852], [2.572, 4.368, 8.071], [7.208, 2.622, 11.833], [0.124, 10.289, 9.109], [0.144, 6.235, 12.597], [7.414, 9.094, 10.482], [10.41, 6.859, 5.249], [5.273, 8.453, 12.034], [3.802, 6.824, 6.426], [7.748, 2.416, 10.265], [9.294, 2.764, 6.315], [8.029, 4.862, 9.693], [5.089, 1.95, 6.043], [6.381, 7.914, 10.983], [2.749, 4.37, 9.674], [7.906, 3.385, 8.915], [0.65, 3.484, 10.537], [3.947, 0.714, 7.944], [4.125, 0.362, 12.432], [9.305, 6.053, 7.466], [0.077, 0.918, 10.27], [6.349, 5.993, 7.421], [1.344, 5.23, 12.147], [4.161, 1.851, 11.579], [7.565, 9.588, 8.914], [6.233, 4.165, 5.484], [0.298, 7.716, 11.943], [6.339, 5.727, 5.814], [6.504, 0.295, 8.689], [4.965, 0.579, 9.164], [1.546, 8.014, 10.87], [2.498, 0.951, 5.799], [7.126, 8.416, 7.895], [6.422, 2.822, 6.351], [9.533, 4.225, 5.589], [9.306, 5.372, 12.167], [5.648, 7.182, 9.72], [2.604, 1.572, 10.849], [4.473, 9.778, 10.016], [5.906, 7.376, 8.126], [1.637, 2.825, 20.614], [8.796, 3.235, 20.58], [6.79, 6.259, 17.292], [8.822, 7.063, 24.322], [5.444, 8.338, 20.574], [1.818, 8.317, 22.738], [4.964, 6.641, 19.577], [1.822, 0.342, 22.933], [3.571, 9.729, 23.222], [5.321, 8.317, 22.74], [6.85, 5.608, 19.157], [0.074, 5.913, 24.746], [3.571, 3.106, 24.693], [8.821, 5.59, 22.936], [0.071, 8.353, 24.695], [5.32, 3.066, 22.737], [7.067, 3.105, 24.692], [7.071, 8.355, 24.698], [3.572, 0.666, 24.746], [4.469, 2.374, 15.396], [0.094, 4.211, 21.125], [10.247, 1.987, 19.951], [3.572, 4.478, 23.222], [0.071, 9.728, 23.224], [0.628, 1.782, 12.629], [2.333, 6.46, 20.076], [0.072, 3.104, 24.691], [7.07, 0.666, 24.751], [1.822, 3.068, 22.737], [5.538, 9.258, 18.817], [2.067, 3.751, 18.909], [3.572, 5.915, 24.749], [3.052, 5.802, 17.373], [8.82, 8.317, 22.74], [5.323, 0.341, 22.932], [0.482, 0.271, 19.034], [7.318, 1.881, 20.288], [5.32, 5.592, 22.933], [3.806, 5.554, 14.566], [7.071, 9.728, 23.226], [0.194, 5.649, 16.637], [1.823, 7.062, 24.32], [5.478, 2.893, 20.576], [7.394, 7.227, 20.214], [6.694, 0.396, 18.93], [8.82, 0.341, 22.937], [3.594, 9.06, 21.051], [5.322, 1.813, 24.32], [7.007, 9.644, 21.085], [8.821, 1.813, 24.322], [5.321, 7.063, 24.322], [7.07, 5.916, 24.746], [3.595, 3.89, 21.019], [1.869, 5.964, 15.673], [5.355, 4.136, 18.973], [0.072, 0.665, 24.747], [1.822, 1.814, 24.32], [8.886, 9.94, 18.975], [0.126, 9.722, 21.1], [1.663, 8.224, 20.631], [7.07, 4.478, 23.222], [2.15, 1.125, 19.826], [0.072, 4.478, 23.221], [6.885, 0.838, 17.086], [1.797, 3.844, 15.048], [1.638, 9.07, 18.84], [8.853, 8.618, 20.575], [1.824, 5.592, 22.93], [3.559, 3.635, 14.265], [3.567, 8.356, 24.692], [8.82, 3.067, 22.738], [3.538, 5.172, 19.215], [9.499, 10.487, 12.477], [2.202, 7.896, 15.689], [3.181, 1.966, 17.534], [10.293, 7.324, 20.321], [1.113, 9.622, 16.103], [0.267, 5.506, 18.946], [0.194, 6.276, 14.181], [4.978, 1.44, 19.345], [9.534, 8.079, 14.783], [5.407, 5.911, 15.815], [8.272, 2.112, 12.936], [3.62, 8.197, 17.625], [6.97, 4.344, 21.101], [4.396, 5.313, 11.173], [8.711, 6.082, 16.605], [0.904, 0.898, 17.228], [8.513, 9.915, 14.559], [10.2, 3.454, 13.96], [8.79, 9.967, 16.7], [8.554, 4.495, 19.058], [6.437, 0.994, 14.682]]}, "structure_after_r2SCAN": {"cell_angstrom": [10.5, 10.5, 30.0], "elements": "Si O O O O O O O O O Si Si O Si O O O O O Si O O Si Si Si O O Si O O O O O Si Si Si Si O O O Si O Si O O Si O Si O O O O O O O Si Si O O Si O Si Si O O Si O O O O O Si Hf Hf O Hf Hf O O O Hf O Hf O O O O O O O O O O O Hf Hf O O O O O O O O O O O Hf O O O Hf O Hf Hf O Hf O O Hf O Hf Hf O O Hf O O Hf O O Hf Hf O Hf O O O Hf O Hf O O Hf Sr O Sr O Ag Sr O O Ag Ag O Sr O Ag Ag O O Sr Ag O Sr", "tags": "010010000000111110100001100110100011110101010110101010110010011000011110111212122212222222211122112221121221121212111212122211122111212111121221111111111111111111111", "positions_angstrom": [[1.001, 0.464, 6.247], [0.79, 8.998, 9.81], [0.733, 9.462, 5.62], [10.414, 1.648, 5.905], [2.311, 6.691, 10.406], [9.079, 9.995, 8.584], [3.467, 5.588, 7.459], [7.79, 6.24, 5.259], [2.524, 7.428, 5.634], [0.857, 7.606, 7.572], [3.625, 1.691, 6.71], [9.263, 5.832, 5.841], [6.995, 4.229, 11.999], [4.073, 9.529, 11.584], [5.806, 1.964, 12.286], [3.697, 3.278, 12.349], [7.272, 6.754, 11.613], [1.061, 4.887, 7.808], [2.611, 8.897, 11.732], [0.24, 6.236, 8.201], [2.949, 3.075, 7.197], [9.174, 3.035, 7.938], [0.988, 7.881, 5.969], [7.918, 5.314, 11.241], [1.404, 5.033, 10.487], [4.939, 6.402, 5.31], [7.831, 2.153, 5.881], [1.06, 2.035, 11.127], [0.133, 5.96, 9.789], [4.55, 7.909, 7.391], [4.872, 1.906, 10.08], [6.599, 3.22, 7.938], [0.977, 0.293, 7.852], [2.572, 4.368, 8.071], [7.199, 2.595, 11.82], [0.119, 10.308, 9.125], [0.115, 6.237, 12.569], [7.409, 9.081, 10.477], [10.41, 6.859, 5.249], [5.266, 8.465, 12.036], [3.802, 6.824, 6.426], [7.748, 2.414, 10.254], [9.294, 2.764, 6.315], [7.988, 4.867, 9.673], [5.089, 1.95, 6.043], [6.369, 7.914, 10.982], [2.748, 4.384, 9.674], [7.906, 3.385, 8.915], [0.649, 3.506, 10.545], [3.947, 0.714, 7.944], [4.11, 0.378, 12.448], [9.305, 6.053, 7.466], [0.071, 0.928, 10.296], [6.349, 5.993, 7.421], [1.345, 5.255, 12.154], [4.146, 1.876, 11.59], [7.565, 9.588, 8.914], [6.233, 4.165, 5.484], [0.302, 7.724, 11.943], [6.339, 5.727, 5.814], [6.504, 0.295, 8.689], [4.965, 0.594, 9.17], [1.547, 8.033, 10.876], [2.498, 0.951, 5.799], [7.126, 8.416, 7.895], [6.422, 2.822, 6.351], [9.533, 4.225, 5.589], [9.308, 5.37, 12.078], [5.642, 7.191, 9.716], [2.583, 1.585, 10.88], [4.474, 9.8, 10.032], [5.906, 7.376, 8.126], [1.203, 2.765, 20.642], [8.373, 3.181, 20.608], [6.45, 6.316, 17.419], [8.386, 6.98, 24.361], [5.024, 8.293, 20.624], [1.382, 8.234, 22.777], [4.525, 6.603, 19.633], [1.386, 0.259, 22.972], [3.135, 9.646, 23.26], [4.885, 8.234, 22.779], [6.426, 5.555, 19.24], [-0.362, 5.83, 24.785], [3.135, 3.023, 24.732], [8.385, 5.507, 22.975], [-0.365, 8.27, 24.734], [4.884, 2.984, 22.775], [6.631, 3.022, 24.731], [6.634, 8.272, 24.736], [3.136, 0.583, 24.785], [4.126, 2.292, 15.409], [-0.337, 4.143, 21.158], [9.808, 1.933, 19.943], [3.135, 4.395, 23.26], [-0.365, 9.645, 23.263], [0.614, 1.854, 12.666], [1.888, 6.385, 20.153], [-0.364, 3.022, 24.73], [6.634, 0.583, 24.79], [1.386, 2.985, 22.776], [5.13, 9.21, 18.864], [1.657, 3.684, 18.935], [3.136, 5.832, 24.788], [2.664, 5.781, 17.455], [8.384, 8.234, 22.779], [4.887, 0.259, 22.971], [0.039, 0.204, 19.055], [6.898, 1.827, 20.282], [4.884, 5.509, 22.972], [3.558, 5.471, 14.654], [6.635, 9.645, 23.265], [-0.148, 5.762, 16.634], [1.387, 6.979, 24.359], [5.057, 2.814, 20.597], [6.936, 7.156, 20.338], [6.304, 0.33, 18.932], [8.384, 0.258, 22.976], [3.158, 9.002, 21.091], [4.886, 1.73, 24.359], [6.582, 9.596, 21.126], [8.385, 1.73, 24.36], [4.885, 6.98, 24.361], [6.634, 5.833, 24.785], [3.16, 3.814, 21.057], [1.583, 5.949, 15.721], [4.935, 4.094, 19.025], [-0.364, 0.582, 24.786], [1.386, 1.732, 24.359], [8.455, 9.847, 18.999], [-0.313, 9.649, 21.138], [1.229, 8.162, 20.665], [6.634, 4.396, 23.26], [1.703, 1.063, 19.862], [-0.364, 4.396, 23.26], [6.532, 0.707, 17.082], [1.495, 3.836, 15.116], [1.215, 9.006, 18.872], [8.422, 8.544, 20.617], [1.388, 5.51, 22.969], [3.249, 3.577, 14.294], [3.131, 8.273, 24.731], [8.384, 2.984, 22.777], [3.116, 5.125, 19.292], [9.529, 10.491, 12.604], [1.964, 7.883, 15.674], [2.759, 1.903, 17.555], [9.851, 7.259, 20.313], [0.804, 9.56, 16.109], [-0.144, 5.434, 18.946], [0.031, 6.252, 14.15], [4.57, 1.393, 19.332], [9.273, 8.004, 14.682], [5.14, 5.876, 15.911], [8.239, 2.043, 12.918], [3.254, 8.168, 17.698], [6.541, 4.269, 21.14], [4.303, 5.357, 11.348], [8.37, 6.262, 16.681], [0.478, 0.819, 17.25], [8.22, 9.813, 14.495], [9.958, 3.502, 13.953], [8.406, 9.732, 16.682], [8.129, 4.449, 19.093], [6.181, 0.913, 14.682]]}, "run_times": ["melt and quench of 2 cells with the learned potential PET-MAD, 64 runs (165 atoms): 2,866 to 7,043 s each on 4 vCPUs (AMD EPYC, Intel Xeon).", "r²SCAN relaxation, 124 runs (165 atoms): 115 to 1,288 s each on 16 vCPUs (AMD EPYC, Intel Xeon).", "HSE06 single point, 4 runs (165 atoms): 513 to 999 s each on 16 vCPUs (AMD EPYC, Intel Xeon)."]}